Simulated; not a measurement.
{"formula": "CsNaHfS3", "space_group": "Cmcm", "property": "Bader charges", "method": {"name": "r²SCAN+rVV10, with Bader's analysis of the density", "program": "our DFT code", "known_error": "In our tests on over 100 crystals, our DFT code's and VASP's mean charges of an element differed by 0.01 e in the median, and by about 0.3 e at most, in perchlorates, where our DFT code's match a calculation with all the electrons."}, "notes": ["Sites are numbered by element in the order of the structure's list, and are given only where an element's atoms differ by 0.05 e or more.", "A Bader charge is not an oxidation state: in a salt it's usually smaller, and in an alloy it also counts how the atoms share the space.", "Our own script averages the atoms' charges, and gives any maximum of the density on a bond between two like atoms of a non-metal or metalloid to those atoms.", "The values leave out spin–orbit coupling.", "The remaining notes are on the crystal's structure and ground state.", "The gap in r²SCAN+rVV10 is typically 20 to 30% too narrow, by our tests."], "values": {"mean_charges_e": {"Cs": 0.82, "Na": 0.86, "Hf": 2.18, "S": -1.28}, "charges_of_unlike_sites_e": {"S1": -1.24, "S2": -1.3}, "mean_basin_volumes_Å3": {"Cs": 39.0, "Na": 9.4, "Hf": 13.6, "S": 35.5}}, "structure": {"cell": {"a": 7.272, "b": 13.279, "c": 6.972}, "sites": [["Cs", "4c", 0, 0.2364, 0.25], ["Na", "4c", 0, 0.9291, 0.25], ["Hf", "4c", 0, 0.552, 0.25], ["S", "4c", 0, 0.7265, 0.25], ["S", "8e", 0.2689, 0, 0]], "relaxed_in": "r²SCAN+rVV10", "starting_structure": "a calculated one, made by putting other elements into a structure from the Materials Project or the Crystallography Open Database and relaxing it with the learned potential PET-OMat"}, "ground_state": {"method": "r²SCAN+rVV10", "program": "our DFT code", "energy_above_hull_meV_per_atom": 40, "magnetic_order": "none"}, "run_times": {"this_property": ["Our DFT code, r²SCAN+rVV10 single point with Bader charges (12 atoms, 120 k-points): 34 s on 4 vCPUs (Intel Xeon)."]}}